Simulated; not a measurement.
{"formula": "Na3EuF6", "space_group": "R-3", "property": "Mössbauer parameters", "of": {"nucleus": "151Eu"}, "method": {"name": "r²SCAN", "program": "dft", "known_error": "In our tests its isomer shifts missed 26 measured ones by 1.3 mm/s on average, of a range of 14."}, "notes": ["The parameters are for atoms at rest. Velocities are for the γ ray of 21.54 keV. The coupling is eQVzz, for the ground level's tabulated quadrupole moment Q of +903 mb (Stone, IAEA, INDC(NDS)-0833, 2021).", "The isomer shift is against EuF₃, from the density at the nucleus by a straight line that is fitted to the measured shifts of 26 sites. It spreads the shifts of Eu(II) about half as widely again as they are measured. For Eu(III) it has held only in oxides and a fluoride. Beside Cl and Br, r²SCAN left that ion partly divalent, and its shift 4 mm/s too low. We haven't compared this nucleus's calculated couplings with measured ones.", "Spin–orbit coupling is left out, which can move the gradients at and beside Eu. In our tests it moved some heavy elements' by next to nothing, and Bi's in Bi₂Se₃ by over half.", "The gradients are those of the magnetic state, whose order, uneven filling of the orbitals or slight distortion can give a site a gradient or an asymmetry that the structure's symmetry forbids.", "The line was fitted to shifts from −13.6 to +0.8 mm/s, so one outside that range may be further off.", "The remaining notes are on the crystal's structure and ground state.", "r²SCAN puts Eu's filled 4f levels too high, which narrows the gap of a compound of divalent Eu or closes it, and its volume can be 5% too small. It also binds trivalent Eu too weakly, by about 0.6 eV for each Eu atom beyond its usual error, in our test against measurement.", "Beside the open 4f shell of trivalent Ce, Eu or Yb, the gap in r²SCAN usually opens at the 4f levels, and was 4 to 8 times too narrow in our tests on five oxides.", "r²SCAN can choose the wrong magnetic order, or give one to a crystal that really has none."], "caution": "The crystal's structure or ground state is in some doubt; see the notes after the results.", "values": {"sites": {"Eu": {"isomer_shift_mm_per_s": 2.0, "quadrupole_coupling_mm_per_s": null}}}, "structure": {"cell": {"a": 5.71, "c": 16.254}, "sites": [["Na", "3a", 0, 0, 0], ["Na", "6c", 0, 0, 0.3017], ["Eu", "3b", 0, 0, 0.5], ["F", "18f", 0.0192, 0.3036, 0.5909]], "relaxed_in": "r²SCAN", "starting_structure": "a calculated one, made by putting other elements into a structure from the Materials Project or the Crystallography Open Database and relaxing it with the learned potential PET-OMat"}, "ground_state": {"method": "r²SCAN", "program": "dft", "energy_above_hull_meV_per_atom": 74, "magnetic_order": "ferromagnetic", "kind_of_order_is_decided_in_this_method": false}, "notes_on_the_results": {"notes": ["At Eu the calculation gives a quadrupole coupling eQVzz of −24.40 mm/s, from Vzz = −19.4 at 54° to its shortest bond (to F) and η = 0.30, with Vzz in 10²¹ V/m².", "No quadrupole coupling is given as a value, since the f shell isn't half full, and this calculation can't be relied on for which of its orbitals are filled.", "No hyperfine field is given, since in our tests at Eu and Gd its contact part was 3 to 8 times the whole measured field.", "The remaining notes are on the crystal's structure and ground state.", "Its Eu has a moment of about 6 μB, which marks it as trivalent, or nearly so. The real trivalent ion has no moment in its ground state, since its orbital moment, which is left out here, cancels its spin. r²SCAN also puts its one empty majority-spin 4f level at or just above the Fermi level, which closes any real gap or makes it far too narrow.", "The magnetic order is undecided, since the lowest states are too close to rank with confidence.", "A distortion to a lower symmetry strains the crystal by up to 0.7% and shifts atoms by up to 0.02 Å, which is averaged out in the structure that is given."]}, "run_times": {"this_property": ["r²SCAN single point with electric field gradients (10 atoms, 294 k-points, spin-polarised): 56 s on 16 vCPUs (AMD EPYC)."]}}